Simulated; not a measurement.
{"material": "amorphous Zn₆₆W₁₈Mg₉Ga₇ oxide", "nominal_atomic_percent": {"Ga": 2.92, "Mg": 3.76, "O": 58.25, "W": 7.52, "Zn": 27.56}, "how_its_cells_were_made": "The learned potential PET-MAD-S 1.6 cooled 6 melts of about 100 atoms (starting temperature 2200 to 2600 K) at 49 to 57 K/ps, with its pressure corrected to DFT's, to 45% of their starting temperature, and then to 300 K in a few ps. VASP, in r²SCAN+rVV10 without spin, then relaxed each glass's atoms and volume at 0 K. Springs kept the hot anions from pairing. So fast a quench leaves more disorder than a real glass has, and the composition may really crystallise or unmix.", "cell": "Number 6 of 6. One cell's values scatter about the glass's.", "atoms_in_the_cell": {"Ga": 4, "Mg": 4, "O": 58, "W": 7, "Zn": 27}, "structure": {"method": "A learned potential's quench, last relaxed in r²SCAN+rVV10 by our DFT code.", "cubic_cell_side_angstrom": 10.687, "positions_angstrom": {"Ga": [[6.14, 8.14, 6.47], [2.95, 9.0, 2.24], [7.52, 2.71, 0.32], [9.16, 7.02, 2.81]], "Mg": [[6.88, 6.18, 0.76], [7.08, 0.09, 6.75], [8.05, 1.13, 3.27], [6.3, 8.71, 9.24]], "O": [[3.12, 4.88, 1.1], [3.16, 1.96, 3.48], [4.52, 10.35, 2.49], [1.35, 10.41, 8.92], [9.93, 0.18, 10.68], [2.76, 7.78, 9.68], [1.92, 9.47, 3.71], [4.4, 2.97, 5.79], [9.79, 5.19, 8.56], [10.2, 5.16, 5.93], [1.98, 9.96, 0.92], [9.89, 2.43, 7.34], [5.76, 9.66, 7.66], [7.42, 7.55, 3.15], [9.98, 8.4, 1.78], [9.04, 10.6, 7.16], [4.52, 8.08, 1.68], [5.99, 7.06, 8.13], [7.97, 7.54, 6.37], [0.78, 0.83, 5.72], [3.97, 4.92, 4.1], [0.18, 8.08, 9.8], [5.51, 2.43, 0.74], [3.76, 1.26, 8.41], [9.42, 5.23, 2.81], [1.59, 2.03, 0.28], [5.45, 10.3, 10.5], [7.16, 4.69, 7.64], [9.49, 2.5, 4.57], [6.15, 5.16, 2.23], [5.23, 5.85, 10.29], [4.14, 5.3, 7.5], [6.17, 1.62, 3.86], [1.52, 4.16, 3.61], [0.35, 8.03, 7.27], [2.81, 8.72, 7.25], [2.13, 7.32, 1.89], [8.09, 2.58, 2.01], [7.49, 4.5, 10.38], [8.8, 6.47, 0.39], [1.93, 3.41, 6.04], [7.21, 10.34, 2.1], [3.74, 10.42, 5.45], [9.98, 7.85, 4.34], [5.04, 7.34, 5.24], [7.12, 4.74, 4.8], [2.2, 6.8, 4.95], [5.15, 3.5, 8.95], [7.38, 1.68, 9.42], [6.72, 8.11, 0.43], [9.57, 3.11, 10.42], [0.27, 0.74, 2.57], [9.12, 10.63, 4.52], [7.49, 1.89, 6.34], [1.84, 3.49, 8.67], [6.64, 9.6, 5.27], [8.22, 9.11, 9.16], [0.47, 5.29, 0.31]], "W": [[0.74, 0.56, 0.89], [5.87, 9.47, 1.33], [1.54, 8.63, 8.64], [5.64, 5.24, 8.57], [9.75, 1.26, 5.86], [9.5, 4.9, 10.26], [3.0, 3.44, 4.58]], "Zn": [[8.76, 0.31, 9.13], [8.27, 5.59, 6.16], [7.73, 4.2, 2.97], [10.64, 9.46, 3.43], [3.73, 6.08, 5.84], [3.58, 3.18, 7.61], [3.57, 6.73, 0.44], [0.39, 6.89, 5.64], [5.25, 1.57, 9.64], [2.35, 5.83, 3.03], [6.32, 3.02, 5.27], [6.08, 6.26, 3.88], [3.97, 10.37, 7.37], [0.62, 7.23, 0.78], [1.89, 1.57, 8.91], [8.19, 8.72, 4.61], [2.25, 0.53, 4.5], [9.18, 8.51, 7.56], [0.41, 4.05, 7.33], [1.94, 4.04, 10.55], [2.94, 8.58, 5.27], [10.35, 4.25, 4.19], [9.05, 8.48, 0.06], [5.31, 10.66, 4.42], [4.95, 1.67, 2.39], [4.89, 4.24, 1.13], [7.97, 2.92, 7.93]]}}, "density": {"method": "The volume that VASP's r²SCAN+rVV10 gave after the learned potential's quench.", "known_error": "It was 4% from the measured density (root mean square) in 45 oxide glasses and dense films.", "g_per_cm3": 5.93}, "thermal_conductivity": {"method": "Calculated by the harmonic theory of Allen and Feldman, in r²SCAN+rVV10 without spin, by our plane-wave PAW DFT code. That relaxed the cell's atoms again at its volume, to 0.003 eV/Å, and found its force constants by perturbation theory, at 500 eV and Γ. They were interpolated to 4×4×4 wavevectors, with the long-ranged forces of the Born charges. A mode's diffusivity sums its couplings to the others by the heat flux, and we gave that sum's delta function a Gaussian's standard deviation of 1 meV, which is four spacings of the lower half of the modes. The modes have Bose–Einstein statistics, and the structure is frozen at every temperature. Anharmonicity, the long free paths of sound waves, any electrons' heat and a film's interfaces are left out.", "known_error": "It usually reads low, and it failed its check on films. For about 55 bulk oxide glasses at room temperature, it gave a median 0.8 of the measured value, and 0.65 to 1.1 for eight in ten. About a quarter of those were measured as diffusivities, which we multiplied by our own heat capacities. For 19 oxide and nitride films the median was 0.8 too, but that range was 0.5 to 1.6, and it predicted the changes between one laboratory's films no better than assuming none. In–Zn and In–Ga–Zn oxides read 0.45 to 0.75, and no oxide of Hf or Zr could be checked. Other temperatures are nearly unchecked, and the cold values can be much lower still, as Si₃N₄'s was at 100 K.", "at_300_k_w_per_m_k": 0.742, "along_x_y_and_z_at_300_k_w_per_m_k": [0.664, 0.757, 0.806], "by_temperature_w_per_m_k": {"100 K": 0.421, "150 K": 0.55, "200 K": 0.638, "250 K": 0.699, "300 K": 0.742, "400 K": 0.795, "500 K": 0.824, "600 K": 0.842}}, "dielectric_response": {"method": "Perturbation theory in r²SCAN+rVV10 by our DFT code, on a shifted 2×2×2 mesh, with the ions' part from the harmonic modes at Γ. One soft mode can dominate that part in a cell.", "known_error": "These weren't themselves checked against measurements. In 356 oxide cells both constants were a median 2% above those of a method in VASP, whose static constant erred by about 25% against measured oxides. That one was 1.6 to 1.8 times too high for five of nine films with much La or Zr, and only 0.4 to 0.6 of the four highest measured constants, those of Nb₂O₅, SrTa₂O₆, LaLuO₃ and a bismuth borate.", "electronic_dielectric_constant": 4.0, "static_dielectric_constant": 15.8, "mean_born_charges_e": {"Ga": 2.99, "Mg": 2.13, "O": -2.03, "W": 5.38, "Zn": 2.21}}, "run_times": ["r²SCAN+rVV10 relaxation, perturbation theory with a field and Allen–Feldman sums in our DFT code (100 atoms): 669 s on 16 vCPUs (AMD EPYC)."]}